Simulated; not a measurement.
{"formula": "C10H11ClO2", "space_group": "P-1", "property": "refractive index and optical absorption", "method": {"name": "r²SCAN+rVV10 by independent particles, moved to HSE06's gap, without excitons, local fields, phonons or spin–orbit coupling", "program": "dft", "known_error": "In our tests on three crystals of molecules or rare-gas atoms the refractive index was 6 to 9% too high, partly because their relaxed cells are denser than the measured ones."}, "notes": ["Local fields, which are strong in a molecule or a molecular ion, would lower the index most along its bonds, and can halve the birefringence, though they hardly changed a carbonate's.", "The onsets rest on HSE06's gap, which is too narrow in such crystals, and leave out excitons, which lower a real edge and so take back much of that error, or reverse it. In our two tests, that gap lay 0.3 and 0.4 eV above the measured edge of absorption.", "Coordinates of k are in the reciprocal axes of the conventional cell.", "The remaining notes are on the crystal's structure and ground state.", "In a crystal of molecules, the gap in r²SCAN+rVV10 was typically 35 to 45% narrower than by G₀W₀ in our tests."], "values": {"refractive_index_at_long_wavelengths": 1.77, "electronic_permittivity": 3.14, "refractive_index_at_589_nm": 1.83, "refractive_index_at_589_nm_by_polarisation": {"at 38° from a": 1.59, "at 47° from b": 1.82, "at 43° from c": 2.04}, "birefringence_at_long_wavelengths": 0.378, "birefringence_at_589_nm": 0.459, "abbe_number": 19, "onset_of_direct_absorption_at_1_per_μm_eV": 4.06, "onset_above_band_gap_eV": 0.01, "onset_of_direct_absorption_at_10_per_μm_eV": 4.1, "direct_absorption_at_589_nm_per_μm": 0, "efficiency_of_an_ideal_solar_cell_0.5_μm_thick_by_direct_absorption_percent": 0.0}, "structure": {"cell": {"a": 7.472, "b": 7.736, "c": 8.67, "alpha": 109.2, "beta": 104.64, "gamma": 100.01}, "sites": [["C", "2i", 0.0007, 0.2263, 0.472], ["C", "2i", 0.0199, 0.7746, 0.8098], ["C", "2i", 0.0954, 0.8494, 0.7056], ["C", "2i", 0.1511, 0.3743, 0.265], ["C", "2i", 0.1711, 0.376, 0.5489], ["C", "2i", 0.2089, 0.3908, 0.8585], ["C", "2i", 0.2432, 0.4483, 0.4412], ["C", "2i", 0.2867, 0.9716, 0.0608], ["C", "2i", 0.2759, 0.466, 0.7375], ["C", "2i", 0.3598, 0.012, 0.2503], ["H", "2i", 0.0623, 0.8317, 0.4496], ["H", "2i", 0.1385, 0.4893, 0.9256], ["H", "2i", 0.2078, 0.4309, 0.183], ["H", "2i", 0.2277, 0.964, 0.76], ["H", "2i", 0.1084, 0.2487, 0.7965], ["H", "2i", 0.2521, 0.0404, 0.3122], ["H", "2i", 0.2773, 0.1055, 0.0462], ["H", "2i", 0.3355, 0.3933, 0.9566], ["H", "2i", 0.3737, 0.5656, 0.4996], ["H", "2i", 0.3835, 0.9124, -0.0034], ["H", "2i", 0.488, 0.1334, 0.3136], ["O", "2i", 0.1012, 0.8353, 0.9833], ["O", "2i", 0.4176, 0.6056, 0.7972], ["Cl", "2i", 0.4288, 0.813, 0.2874]], "relaxed_in": "r²SCAN+rVV10", "starting_structure": "a measured one from the Crystallography Open Database"}, "ground_state": {"method": "r²SCAN+rVV10", "program": "dft", "energy_above_hull_meV_per_atom": 192, "magnetic_order": "none"}, "notes_on_the_results": {"notes": ["Every transition is moved up by 0.83 eV, which makes the least direct gap 4.06 eV, as in HSE06. That is also its band gap, to within 0.02 eV.", "The transition across r²SCAN+rVV10's least direct gap, at a point near k = (−0.02, 0.36, 0.03), is weak: its Kane energy 2|p|²/m is 0.37 eV, as a mean over polarisations. The first transition at that point whose mean Kane energy is 1 eV or more lies 0.09 eV higher. But absorption is strong just above that gap, so the transition across the least direct gap doesn't describe the edge.", "Some polarisation reaches 1 per μm at 4.06 eV, and at 4.61 eV all of them do, a spread of 0.55 eV. The first polarisation lies at 42° from c and the last at 36° from b, 78° apart.", "Up to 11 eV, the mean ε₂, smoothed by 0.1 eV, has 6 peaks, of which the lowest in energy and the most prominent are 4.2 at 4.6 eV, 2.5 at 5.4 eV, 2.0 at 6.0 eV and 1.6 at 6.6 eV.", "The remaining notes are on the crystal's structure and ground state.", "Its volume ends 10% smaller than in the measured structure from which it began. The calculation leaves out thermal and zero-point expansion."]}, "run_times": {"this_property": ["HSE06 single point with band energies (48 atoms, 18 k-points, bands at 10 k-points): 46 s on 16 vCPUs (AMD EPYC).", "r²SCAN+rVV10 single point with independent-particle optics (48 atoms, 48 k-points, 181 bands, k·p interpolation between the k-points): 41 s on 16 vCPUs (AMD EPYC).", "r²SCAN+rVV10 single point with independent-particle optics (48 atoms, 48 k-points, 1 k-point for the optics, 66 empty bands): 26 s on 16 vCPUs (AMD EPYC).", "Together these used 30 vCPU-minutes."]}}